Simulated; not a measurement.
{"formula": "C17H15NO4", "space_group": "P1", "property": "electric field gradients and quadrupole couplings", "method": {"name": "r²SCAN+rVV10", "program": "dft", "known_error": "In our tests on 74 crystals, 83 quadrupole couplings of various elements lay typically 10% from the measured ones, and within 25% four times in five, though small ones can be far off."}, "notes": ["The gradients are for atoms at rest. Vzz is the tensor's principal value of largest size. A coupling is the size of eQVzz/h, for the isotope's tabulated quadrupole moment Q (Stone, IAEA, INDC(NDS)-0833, 2021). A site's number counts its element's sites in the structure's order.", "Our tests had no ²H, and no ¹⁴N in a molecule. Where water or a CH₃, NH₃ or NH₄ group turns, a measured coupling is an average, and can be far smaller.", "The remaining notes are on the crystal's structure and ground state.", "In a crystal of molecules, the gap in r²SCAN+rVV10 was typically 35 to 45% narrower than by G₀W₀ in our tests."], "caution": "Some of these results are doubtful; see the notes after them.", "values": {"sites": {"C1": {"Vzz_1e21_V_per_m2": 2.79, "asymmetry": 0.03}, "C2": {"Vzz_1e21_V_per_m2": 4.93, "asymmetry": 0.18}, "C3": {"Vzz_1e21_V_per_m2": -0.98, "asymmetry": 0.81}, "C4": {"Vzz_1e21_V_per_m2": 2.79, "asymmetry": 0.46}, "C5": {"Vzz_1e21_V_per_m2": 3.17, "asymmetry": 0.25}, "C6": {"Vzz_1e21_V_per_m2": 3.46, "asymmetry": 0.14}, "C7": {"Vzz_1e21_V_per_m2": 3.42, "asymmetry": 0.28}, "C8": {"Vzz_1e21_V_per_m2": 2.15, "asymmetry": 0.56}, "C9": {"Vzz_1e21_V_per_m2": 3.3, "asymmetry": 0.06}, "C10": {"Vzz_1e21_V_per_m2": -2.98, "asymmetry": 0.81}, "C11": {"Vzz_1e21_V_per_m2": 2.78, "asymmetry": 0.06}, "C12": {"Vzz_1e21_V_per_m2": 3.25, "asymmetry": 0.13}, "C13": {"Vzz_1e21_V_per_m2": 3.5, "asymmetry": 0.3}, "C14": {"Vzz_1e21_V_per_m2": 3.51, "asymmetry": 0.1}, "C15": {"Vzz_1e21_V_per_m2": 2.97, "asymmetry": 0.1}, "C16": {"Vzz_1e21_V_per_m2": 3.07, "asymmetry": 0.27}, "C17": {"Vzz_1e21_V_per_m2": 2.73, "asymmetry": 0.67}, "H1": {"Vzz_1e21_V_per_m2": 2.63, "asymmetry": 0.01, "isotope": "2H", "quadrupole_coupling_size_MHz": 0.182, "highest_NQR_line_MHz": 0.137}, "H2": {"Vzz_1e21_V_per_m2": 2.85, "asymmetry": 0.07, "isotope": "2H", "quadrupole_coupling_size_MHz": 0.197, "highest_NQR_line_MHz": 0.151}, "H3": {"Vzz_1e21_V_per_m2": 2.62, "asymmetry": 0.06, "isotope": "2H", "quadrupole_coupling_size_MHz": 0.181, "highest_NQR_line_MHz": 0.139}, "H4": {"Vzz_1e21_V_per_m2": 2.87, "asymmetry": 0.07, "isotope": "2H", "quadrupole_coupling_size_MHz": 0.198, "highest_NQR_line_MHz": 0.152}, "H5": {"Vzz_1e21_V_per_m2": 2.91, "asymmetry": 0.06, "isotope": "2H", "quadrupole_coupling_size_MHz": 0.201, "highest_NQR_line_MHz": 0.154}, "H6": {"Vzz_1e21_V_per_m2": 2.85, "asymmetry": 0.05, "isotope": "2H", "quadrupole_coupling_size_MHz": 0.197, "highest_NQR_line_MHz": 0.15}, "H7": {"Vzz_1e21_V_per_m2": 2.75, "asymmetry": 0.04, "isotope": "2H", "quadrupole_coupling_size_MHz": 0.19, "highest_NQR_line_MHz": 0.144}, "H8": {"Vzz_1e21_V_per_m2": 2.9, "asymmetry": 0.06, "isotope": "2H", "quadrupole_coupling_size_MHz": 0.201, "highest_NQR_line_MHz": 0.153}, "H9": {"Vzz_1e21_V_per_m2": 2.85, "asymmetry": 0.04, "isotope": "2H", "quadrupole_coupling_size_MHz": 0.197, "highest_NQR_line_MHz": 0.15}, "H10": {"Vzz_1e21_V_per_m2": 2.82, "asymmetry": 0.06, "isotope": "2H", "quadrupole_coupling_size_MHz": 0.195, "highest_NQR_line_MHz": 0.149}, "H11": {"Vzz_1e21_V_per_m2": 3.74, "asymmetry": 0.14, "isotope": "2H", "quadrupole_coupling_size_MHz": 0.259, "highest_NQR_line_MHz": 0.203}, "H12": {"Vzz_1e21_V_per_m2": 2.91, "asymmetry": 0.07, "isotope": "2H", "quadrupole_coupling_size_MHz": 0.201, "highest_NQR_line_MHz": 0.155}, "H13": {"Vzz_1e21_V_per_m2": 2.84, "asymmetry": 0.04, "isotope": "2H", "quadrupole_coupling_size_MHz": 0.196, "highest_NQR_line_MHz": 0.149}, "H14": {"Vzz_1e21_V_per_m2": 2.84, "asymmetry": 0.04, "isotope": "2H", "quadrupole_coupling_size_MHz": 0.196, "highest_NQR_line_MHz": 0.149}, "H15": {"Vzz_1e21_V_per_m2": 2.88, "asymmetry": 0.05, "isotope": "2H", "quadrupole_coupling_size_MHz": 0.199, "highest_NQR_line_MHz": 0.152}, "O1": {"Vzz_1e21_V_per_m2": -22.2, "asymmetry": 0.66, "isotope": "17O", "quadrupole_coupling_size_MHz": 13.7, "highest_NQR_line_MHz": 3.84}, "O2": {"Vzz_1e21_V_per_m2": -22.2, "asymmetry": 0.71, "isotope": "17O", "quadrupole_coupling_size_MHz": 13.8, "highest_NQR_line_MHz": 3.82}, "O3": {"Vzz_1e21_V_per_m2": -16.6, "asymmetry": 0.24, "isotope": "17O", "quadrupole_coupling_size_MHz": 10.3, "highest_NQR_line_MHz": 3.04}, "O4": {"Vzz_1e21_V_per_m2": -16.4, "asymmetry": 0.97, "isotope": "17O", "quadrupole_coupling_size_MHz": 10.2, "highest_NQR_line_MHz": 2.71}, "N": {"Vzz_1e21_V_per_m2": -2.61, "asymmetry": 0.14, "Vzz_axis": "at 61° to its shortest bond (to O)", "isotope": "14N", "quadrupole_coupling_size_MHz": 1.29, "highest_NQR_line_MHz": 1.01}}}, "structure": {"cell": {"a": 6.147, "b": 7.513, "c": 7.818, "alpha": 69.74, "beta": 87.3, "gamma": 88.88}, "sites": [["C", "1a", 0, 0, 0], ["C", "1a", 0.0355, 0.6569, 0.7414], ["C", "1a", 0.0623, 0.3195, 0.7471], ["C", "1a", 0.0933, 0.4539, 0.8592], ["C", "1a", 0.074, 0.8224, 0.1048], ["C", "1a", 0.1145, 0.9515, 0.4826], ["C", "1a", 0.133, 0.1215, 0.8595], ["C", "1a", 0.1858, 0.7726, 0.5946], ["C", "1a", 0.2548, 0.0715, 0.3513], ["C", "1a", 0.2815, 0.766, 0.0657], ["C", "1a", 0.3399, 0.0589, 0.8233], ["C", "1a", 0.4, 0.716, 0.5719], ["C", "1a", 0.4163, 0.8809, 0.9246], ["C", "1a", 0.4693, 0.0155, 0.332], ["C", "1a", 0.5408, 0.8371, 0.4412], ["C", "1a", 0.78, 0.3574, 0.5171], ["C", "1a", 0.8327, 0.3284, 0.6877], ["H", "1a", 0.1713, 0.3692, 0.6259], ["H", "1a", 0.1971, 0.2086, 0.2647], ["H", "1a", 0.2639, 0.4439, 0.8964], ["H", "1a", 0.4407, 0.149, 0.7104], ["H", "1a", 0.4611, 0.58, 0.6582], ["H", "1a", 0.5804, 0.1127, 0.2329], ["H", "1a", 0.5749, 0.831, 0.8947], ["H", "1a", 0.7074, 0.7924, 0.4278], ["H", "1a", 0.612, 0.3629, 0.4788], ["H", "1a", 0.7058, 0.309, 0.7946], ["H", "1a", 0.8399, 0.4899, -0.0038], ["H", "1a", 0.8382, 0.0452, 0.0281], ["H", "1a", 0.9037, 0.3765, 0.4085], ["H", "1a", 0.9492, 0.9953, 0.5031], ["H", "1a", 0.974, 0.7267, 0.2145], ["O", "1a", 0.2654, 0.5, 0.3241], ["O", "1a", 0.5213, 0.5136, 0.1204], ["O", "1a", 0.8585, 0.7177, 0.7748], ["O", "1a", 0.9605, 0.3994, 0.0198], ["N", "1a", 0.361, 0.5813, 0.177]], "relaxed_in": "r²SCAN+rVV10", "starting_structure": "a measured one from the Crystallography Open Database"}, "ground_state": {"method": "r²SCAN+rVV10", "program": "dft", "energy_above_hull_meV_per_atom": 306, "magnetic_order": "none"}, "notes_on_the_results": {"notes": ["By Löwdin's projections, N's p orbital along the axis of Vzz holds 1.13 electrons, and the two across it 1.06 each on average. These counts move charge from anions to cations, so they compare only between sites with like neighbours, and to about 0.03 electron. In our tests an imbalance of under 0.2 electron followed the gradient poorly.", "Where the asymmetry is near 1, Vzz's sign and axis say little.", "The remaining notes are on the crystal's structure and ground state.", "Its volume ends 9% smaller than in the measured structure from which it began. The calculation leaves out thermal and zero-point expansion."]}, "run_times": {"this_property": ["r²SCAN+rVV10 single point with electric field gradients (37 atoms, 120 k-points): 38 s on 16 vCPUs (Intel Xeon).", "r²SCAN+rVV10 single point (37 atoms, 120 k-points): 45 s on 16 vCPUs (Intel Xeon).", "Together these used 22 vCPU-minutes."]}}